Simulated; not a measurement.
{"material": "I4/mcm Ta₂B(101) on Fd-3m TiW(110) [bcc (110)]", "family": "joints between two conductors", "design": {"substrate": "TiW", "film": "Ta2B", "fit": 1}, "method": "One abrupt interface between two stoichiometric slabs in vacuum, at 0 K, with the film strained to the substrate. Indices are on the axes of each space group's standard setting. Each crystal was relaxed beforehand in r²SCAN+rVV10 in VASP. The learned potential PET-MAD ranked its faces and endings, and with D3 chose the arrangement, and but for magnetic metals and some other magnets set the film's thinning and inner displacements and each slab's far face, which DFT holds as they are. r²SCAN+rVV10 in our DFT code (PAW, 480 eV, dipole correction) relaxed up to 6 Å on each side of the interface, and the same atoms of each slab alone, for up to three pairs of endings. The values are those of the pair with the highest work of separation less the cost of its two cuts, which is the potential's less what the bare slabs gain in DFT.", "check_against_measurements": {"summary": "The works were compared with published values for 30 pairs. The 6 pairs of solid elements, whose values rest on estimated surface energies, were 0.27 J/m² off (root mean square), but the 24 of a metal on a carbide, nitride or boride, mostly measured as liquid drops and then raised by 28% (the median by which the solid metals' calculated surface energies exceed their liquids' measured surface tensions), were 1.3 J/m² too high on average, and their differences hardly beat predicting none (1.15 against 1.26 J/m²). The work functions of 41 faces, nearly all of elements, were 0.31 eV off, and 0.11 eV too low on average. Works between other compounds, and the distance, are unchecked. About a fifth of the library was added after this comparison: most of its magnets, ordered alloys and semimetals, every crystal of over 24 atoms, and those with Pr, Nd or a noble gas.", "properties": {"work of separation": {"bar": "missed, with an error in a change of 1.18 J/m², against a bar of 0.45 and 1.44 for predicting no change", "least_change_taken_as_resolved": "1.45 J/m²"}, "contact potential": {"bar": "missed, with an error in a change of 0.41 eV, against a bar of 0.30 and 0.82 for predicting no change", "least_change_taken_as_resolved": "0.45 eV"}}}, "warnings": ["TiW is a small ordered cell, which stands for a crystal whose mixed atoms are usually disordered.", "Nothing tests how far the two crystals would react in time, or whether this interface could be grown. Other faces, endings or oxygen contents can give very different values."], "substrate": {"formula": "TiW", "space_group": "Fd-3m", "lattice_lengths_A": [6.341, 6.341, 6.341], "face": "(110)", "cells_in_the_ending": 1, "outer_planes_before_relaxing": "Ti₂W₂, Ti₂W₂ at 2.2 Å", "on_the_relaxed_bare_face": "each element's outermost atom lies at a depth of 0.0 Å for Ti and 0.2 Å for W", "bare_work_function_eV": 4.63}, "film": {"formula": "Ta2B", "space_group": "I4/mcm", "lattice_lengths_A": [5.768, 5.768, 4.861], "face": "(101)", "cells_in_the_ending": 1, "outer_planes_before_relaxing": "Ta, B at 0.3 Å, Ta at 0.6 Å, Ta at 1.9 Å", "on_the_relaxed_bare_face": "each element's outermost atom lies at a depth of 0.0 Å for Ta and 0.5 Å for B", "note": "The lattice lengths are the unstrained crystal's, and the bare levels the strained film's.", "bare_work_function_eV": 3.66}, "fit": "4 cells of Ta₂B(101) on 3 of TiW(110), with [10-1] along [1-1-2], in 85.3 Å² and 156 atoms; the film is strained by +2.9% and −4.8% in the plane and +0.7% along its normal", "values": {"work_of_separation_J_per_m2": 4.93, "shortest_distance_across_A": 2.32, "contact_potential_eV": -0.97}, "standard_errors": {}, "definitions": {"work_of_separation_J_per_m2": "The energy to part the interface into two relaxed slabs, with the film still strained.", "shortest_distance_across_A": "The shortest distance between an atom of the substrate and one of the film.", "contact_potential_eV": "The film's work function less the substrate's, on the bare faces that join."}, "search": ["the learned potential PET-MAD, with D3's dispersion, relaxed 32 placings, and has a work of separation of 5.24 J/m² for this one", "TiW ends, before relaxing and in one cell of its face, in Ti₂W₂, Ti₂W₂ at 2.2 Å", "Ta₂B ends, before relaxing and in one cell of its face, in Ta, B at 0.3 Å, Ta at 0.6 Å, Ta at 1.9 Å", "TiW's indices are on its ordered cell's axes, and its (110) is the (110) face of its parent bcc"], "other_endings": [], "bonding": "shortest distance across 2.32 Å (B–W, the film's atom first); contacts within 1.17 times their covalent radii and 0.7 Å of both atoms' shortest: B–W 5.9 per nm² at 2.32–2.80 Å, B–Ti 5.9 per nm² at 2.32–2.58 Å, Ta–Ti 14.1 per nm² at 2.51–3.20 Å, Ta–W 11.7 per nm² at 2.52–3.09 Å", "structure": {"cell_A": [[4.484, 6.341, 0.0], [-8.968, 6.341, 0.0], [0.0, 0.0, 38.4]], "symbols": "Ti Ti W W Ti Ti W W Ti Ti W W Ti Ti W W Ti Ti W W Ti Ti W W Ti Ti W W Ti Ti W W Ti Ti W W Ti Ti W W Ti Ti W W Ti Ti W W Ti Ti W W Ti Ti W W Ti Ti W W Ti Ti W W Ti Ti W W Ti Ti W W Ta B Ta Ta B Ta Ta B Ta Ta B Ta Ta B Ta Ta B Ta Ta B Ta Ta B Ta Ta B Ta Ta B Ta Ta B Ta Ta B Ta Ta B Ta Ta B Ta Ta B Ta Ta B Ta Ta B Ta Ta B Ta Ta B Ta Ta B Ta Ta B Ta Ta B Ta Ta B Ta Ta B Ta Ta B Ta Ta B Ta Ta B Ta Ta B Ta", "substrate_atoms": 72, "positions_from_the_learned_potential_A": [[-4.48, 11.12, 6.75], [-2.24, 9.49, 6.75], [-2.24, 6.34, 6.93], [-4.48, 7.92, 6.94], [-2.24, 7.93, 9.03], [-4.48, 6.34, 9.04], [-4.49, 9.52, 8.99], [-2.24, 11.09, 8.99], [-4.48, 11.1, 11.26], [-2.24, 9.51, 11.26], [-2.24, 6.34, 11.26], [-4.48, 7.93, 11.26], [-2.23, 7.93, 13.48], [-4.48, 6.33, 13.49], [-4.48, 9.51, 13.45], [-6.72, 4.77, 13.5], [-4.47, 11.13, 15.65], [-2.2, 9.54, 15.71], [-2.25, 6.33, 15.72], [-4.47, 7.89, 15.63], [-2.17, 7.93, 17.92], [-4.62, 6.53, 17.92], [-4.41, 9.47, 17.63], [-2.27, 10.96, 18.08], [0.0, 4.78, 6.75], [-6.72, 9.49, 6.75], [-6.72, 6.34, 6.93], [-0.0, 1.57, 6.94], [-6.73, 7.93, 9.03], [-4.48, 12.68, 9.04], [-0.0, 3.18, 8.99], [2.24, 4.75, 8.99], [0.0, 4.76, 11.26], [2.24, 3.17, 11.26], [-6.73, 6.34, 11.26], [0.0, 1.59, 11.26], [-6.73, 7.92, 13.5], [0.01, 0.02, 13.5], [0.0, 3.16, 13.5], [2.25, 4.75, 13.48], [0.02, 4.73, 15.67], [-6.73, 9.45, 15.72], [-6.73, 6.34, 15.79], [-0.0, 1.61, 15.75], [-6.79, 8.24, 18.44], [-8.85, 6.32, 17.98], [-0.07, 3.33, 17.86], [2.36, 4.79, 17.88], [-4.48, 4.78, 6.75], [-2.24, 3.15, 6.75], [2.24, 6.34, 6.93], [-0.0, 7.92, 6.94], [-2.24, 1.59, 9.03], [-0.0, 6.34, 9.04], [-4.49, 3.18, 8.99], [-2.24, 4.75, 8.99], [-4.48, 4.76, 11.26], [-2.24, 3.17, 11.26], [2.24, 6.34, 11.26], [-0.0, 7.93, 11.26], [-2.24, 1.6, 13.52], [0.0, 6.34, 13.48], [-4.48, 3.18, 13.51], [-2.24, 4.75, 13.51], [-4.48, 4.78, 15.76], [-2.26, 3.17, 15.87], [2.27, 6.38, 15.72], [0.01, 7.94, 15.69], [2.18, 7.73, 18.27], [0.02, 6.21, 17.69], [-4.44, 3.15, 18.0], [-2.37, 4.91, 18.19], [-6.31, 7.93, 31.65], [0.23, 1.19, 31.19], [0.82, 3.72, 31.14], [-1.26, 2.44, 29.86], [3.97, 6.53, 29.68], [-7.44, 7.74, 29.21], [0.77, 3.68, 28.01], [2.83, 4.93, 27.57], [-1.01, 1.06, 27.39], [-7.62, 7.64, 26.12], [1.94, 3.71, 25.81], [-0.47, 3.48, 25.51], [-1.16, 0.99, 24.27], [0.87, 2.21, 23.74], [1.57, 4.71, 23.65], [-0.58, 3.46, 22.35], [0.15, 1.18, 22.28], [-6.78, 8.76, 21.69], [1.24, 4.68, 20.41], [3.29, 5.98, 19.86], [-0.27, 1.96, 20.06], [-1.83, 4.76, 31.65], [-4.25, 4.36, 31.19], [-3.66, 6.89, 31.14], [-5.74, 5.61, 29.86], [-0.51, 9.7, 29.68], [-2.96, 4.57, 29.21], [-3.72, 6.85, 28.01], [-1.65, 8.1, 27.57], [-5.49, 4.23, 27.39], [-3.13, 4.47, 26.12], [-2.54, 6.88, 25.81], [-4.95, 6.65, 25.51], [-5.63, 4.16, 24.28], [-3.59, 5.38, 23.75], [-2.91, 7.88, 23.65], [-5.07, 6.61, 22.41], [-4.34, 4.35, 22.29], [-2.29, 5.59, 21.66], [-3.26, 7.84, 20.47], [-1.25, 9.17, 19.89], [-4.81, 5.14, 20.08], [2.65, 6.34, 31.65], [0.23, 5.95, 31.19], [0.82, 8.48, 31.14], [-1.26, 7.2, 29.86], [-0.51, 4.94, 29.68], [1.52, 6.15, 29.21], [0.77, 8.43, 28.01], [-1.65, 3.34, 27.57], [-1.01, 5.82, 27.39], [1.35, 6.06, 26.12], [-2.54, 2.12, 25.81], [-0.47, 8.24, 25.51], [-1.15, 5.75, 24.26], [0.86, 6.97, 23.74], [-2.91, 3.11, 23.66], [-0.6, 8.22, 22.34], [0.13, 5.96, 22.25], [2.15, 7.16, 21.71], [-3.11, 3.1, 20.58], [-1.07, 4.2, 19.98], [-0.34, 7.03, 19.98], [-1.83, 9.51, 31.65], [-4.25, 9.12, 31.19], [-3.66, 11.65, 31.14], [-5.74, 10.37, 29.86], [-5.0, 8.11, 29.68], [-2.96, 9.33, 29.21], [-3.72, 11.6, 28.01], [-6.14, 6.51, 27.57], [-5.49, 8.99, 27.39], [-3.13, 9.23, 26.12], [-7.03, 5.29, 25.81], [-4.95, 11.41, 25.51], [-5.64, 8.92, 24.27], [-3.63, 10.15, 23.76], [-7.4, 6.28, 23.67], [-5.09, 11.39, 22.33], [-4.35, 9.14, 22.28], [-2.34, 10.32, 21.74], [-7.55, 6.24, 20.54], [-5.54, 7.35, 20.2], [-4.79, 10.17, 19.99]], "relaxed_positions_A": [[-4.48, 11.12, 6.75], [-2.24, 9.49, 6.75], [-2.24, 6.34, 6.93], [-4.48, 7.92, 6.94], [-2.24, 7.93, 9.03], [-4.48, 6.34, 9.04], [-4.49, 9.52, 8.99], [-2.24, 11.09, 8.99], [-4.48, 11.1, 11.26], [-2.24, 9.51, 11.26], [-2.24, 6.34, 11.26], [-4.48, 7.93, 11.26], [-2.21, 7.92, 13.47], [-4.47, 6.31, 13.5], [-4.48, 9.53, 13.43], [-6.72, 4.76, 13.48], [-4.47, 11.14, 15.65], [-2.18, 9.55, 15.69], [-2.26, 6.33, 15.73], [-4.46, 7.87, 15.58], [-2.13, 7.93, 17.95], [-4.72, 6.65, 17.94], [-4.38, 9.45, 17.55], [-2.25, 10.96, 18.06], [0.0, 4.78, 6.75], [-6.72, 9.49, 6.75], [-6.72, 6.34, 6.93], [-0.0, 1.57, 6.94], [-6.73, 7.93, 9.03], [-4.48, 12.68, 9.04], [-0.0, 3.18, 8.99], [2.24, 4.75, 8.99], [0.0, 4.76, 11.26], [2.24, 3.17, 11.26], [-6.73, 6.34, 11.26], [0.0, 1.59, 11.26], [-6.73, 7.93, 13.5], [0.0, 0.02, 13.52], [-0.02, 3.17, 13.51], [2.25, 4.74, 13.48], [0.02, 4.69, 15.68], [-6.73, 9.41, 15.77], [-6.76, 6.34, 15.79], [-0.02, 1.59, 15.77], [-6.89, 8.34, 18.55], [-8.84, 6.3, 18.0], [-0.14, 3.36, 17.93], [2.35, 4.75, 17.9], [-4.48, 4.78, 6.75], [-2.24, 3.15, 6.75], [2.24, 6.34, 6.93], [-0.0, 7.92, 6.94], [-2.24, 1.59, 9.03], [-0.0, 6.34, 9.04], [-4.49, 3.18, 8.99], [-2.24, 4.75, 8.99], [-4.48, 4.76, 11.26], [-2.24, 3.17, 11.26], [2.24, 6.34, 11.26], [0.0, 7.93, 11.26], [-2.26, 1.59, 13.53], [0.01, 6.33, 13.49], [-4.47, 3.18, 13.51], [-2.24, 4.74, 13.51], [-4.49, 4.8, 15.79], [-2.28, 3.16, 15.89], [2.27, 6.37, 15.73], [0.0, 7.93, 15.69], [2.13, 7.62, 18.36], [-0.03, 6.13, 17.66], [-4.45, 3.14, 18.0], [-2.45, 4.94, 18.25], [-6.36, 7.93, 31.66], [0.19, 1.19, 31.2], [0.78, 3.72, 31.15], [-1.3, 2.44, 29.87], [3.93, 6.53, 29.69], [-7.49, 7.74, 29.22], [0.72, 3.68, 28.02], [2.78, 4.93, 27.58], [-1.05, 1.07, 27.4], [-7.66, 7.64, 26.13], [1.9, 3.71, 25.82], [-0.51, 3.48, 25.52], [-1.19, 1.01, 24.29], [0.86, 2.25, 23.8], [1.54, 4.74, 23.64], [-0.61, 3.46, 22.39], [0.11, 1.19, 22.29], [-6.82, 8.77, 21.72], [1.27, 4.68, 20.42], [3.33, 5.95, 19.91], [-0.3, 1.98, 20.08], [-1.87, 4.76, 31.66], [-4.3, 4.37, 31.2], [-3.7, 6.89, 31.15], [-5.79, 5.61, 29.87], [-0.56, 9.7, 29.69], [-3.0, 4.57, 29.22], [-3.76, 6.85, 28.02], [-1.7, 8.1, 27.58], [-5.53, 4.24, 27.4], [-3.18, 4.47, 26.13], [-2.59, 6.88, 25.82], [-5.0, 6.65, 25.52], [-5.67, 4.17, 24.29], [-3.61, 5.42, 23.81], [-2.94, 7.92, 23.64], [-5.09, 6.62, 22.43], [-4.38, 4.36, 22.27], [-2.32, 5.6, 21.69], [-3.22, 7.83, 20.51], [-1.18, 9.17, 19.94], [-4.81, 5.21, 20.07], [2.61, 6.34, 31.66], [0.19, 5.95, 31.2], [0.78, 8.48, 31.15], [-1.3, 7.2, 29.87], [-0.56, 4.94, 29.69], [1.48, 6.16, 29.22], [0.72, 8.43, 28.02], [-1.7, 3.34, 27.58], [-1.05, 5.82, 27.4], [1.3, 6.06, 26.13], [-2.59, 2.13, 25.82], [-0.51, 8.24, 25.52], [-1.17, 5.76, 24.27], [0.86, 7.01, 23.79], [-2.94, 3.15, 23.66], [-0.61, 8.22, 22.36], [0.1, 5.96, 22.23], [2.13, 7.16, 21.72], [-3.12, 3.12, 20.56], [-1.06, 4.29, 20.0], [-0.33, 7.0, 19.99], [-1.87, 9.51, 31.66], [-4.3, 9.12, 31.2], [-3.7, 11.65, 31.15], [-5.79, 10.37, 29.87], [-5.04, 8.11, 29.69], [-3.0, 9.33, 29.22], [-3.76, 11.6, 28.02], [-6.18, 6.51, 27.58], [-5.53, 8.99, 27.4], [-3.18, 9.23, 26.13], [-7.07, 5.3, 25.82], [-5.0, 11.41, 25.52], [-5.66, 8.93, 24.28], [-3.64, 10.19, 23.78], [-7.43, 6.32, 23.66], [-5.12, 11.38, 22.32], [-4.39, 9.13, 22.25], [-2.35, 10.34, 21.74], [-7.57, 6.25, 20.55], [-5.53, 7.45, 20.2], [-4.78, 10.1, 19.96]], "largest_force_eV_per_A": 0.076}, "run_times": ["structure search with the learned potential PET-MAD and D3 (156 atoms): 188 s on 16 vCPUs (Intel Xeon).", "r²SCAN+rVV10 relaxation of a slab in our DFT code, 3 runs (72 to 156 atoms): 86 to 552 s each on 16 vCPUs (Intel Xeon).", "r²SCAN+rVV10 single point of a slab in our DFT code (156 atoms): 307 s on 60 vCPUs (Intel Xeon).", "r²SCAN+rVV10 single point of a slab in our DFT code, 2 runs (72 to 84 atoms): 107 to 132 s each on 16 vCPUs (Intel Xeon)."]}